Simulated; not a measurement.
{"formula": "PbCuVO4(OH)", "space_group": "Pnma", "property": "magnetic ordering temperature, exchange couplings and magnons", "method": {"name": "r²SCAN+U (U = 3 eV on Cu and 1 eV on V) fit to collinear orders' energies, with a classical Monte Carlo", "program": "The DFT code and UppASD 6.0.2", "known_error": "Our tests had too few crystals with such spins to give its error."}, "notes": ["The couplings are from the energies of collinear orders, with the relaxed crystal held. 12 runs were made, in cells of up to 72 atoms. The k-meshes have 12 to 24 points.", "The magnons are from linear spin-wave theory without anisotropy.", "Without a U, this fit gave KCuF₃ five times its measured temperature, so with spins on Cu its temperatures may be far too high.", "The Curie–Weiss temperature is much rougher than an ordering temperature, and can have the wrong sign where couplings compete.", "A coupling's neighbours are the number of such pairs that an atom of its first site has, on average.", "With the same couplings, quantum spins S would have mean-field and Curie–Weiss temperatures (S + 1)/S times as large as these classical ones.", "With a U the couplings and magnons may still be too strong. Classical spins order too low, which can hide that in the temperature.", "The values leave out spin–orbit coupling.", "The remaining notes are on the crystal's structure and ground state.", "In our tests on ten oxides and oxychlorides of divalent Cu, the gap in r²SCAN with a U missed measured ones by 0.4 eV on average, and was from 1.0 too narrow to 0.4 too wide.", "r²SCAN+U can choose the wrong magnetic order, or give one to a crystal that really has none.", "Where Cu is beyond divalent, the gap and the moments can be false: r²SCAN with a U gave both to LaCuO₃, whose films are paramagnetic metals (Wang et al., arXiv:2504.07369, 2025)."], "structure": {"cell": {"a": 7.717, "b": 6.043, "c": 9.233}, "sites": [["Pb", "4c", 0.1374, 0.25, 0.3304], ["Cu", "4a", 0, 0, 0], ["V", "4c", 0.1177, 0.25, 0.6979], ["O", "4c", 0.1391, 0.25, 0.0628], ["O", "4c", 0.2908, 0.25, 0.5853], ["O", "4c", 0.4444, 0.25, 0.9119], ["O", "8d", 0.1141, 0.0058, 0.8019], ["H", "4c", 0.2491, 0.25, 1.0088]], "relaxed_in": "r²SCAN+U (U = 3 eV on Cu and 1 eV on V)", "starting_structure": "a measured one from the Crystallography Open Database"}, "values": {"neel_temperature_K": 9.2, "mean_field_temperature_K": 15, "curie_weiss_temperature_K": -14, "model_keeps_the_order": true, "magnon_bandwidth_meV": 8.4, "fastest_magnon_speed_km_per_s": 3.3, "slowest_magnon_speed_km_per_s": 2.4, "mean_spins_with_what_they_induce_μB": {"Cu": 1.0}, "chief_couplings": [{"pair": "Cu–Cu", "distance_Å": 3.02, "neighbours": 2, "spins": "opposed", "J_meV": -1.47}, {"pair": "Cu–Cu", "distance_Å": 6.02, "neighbours": 4, "spins": "parallel", "J_meV": 0.07}, {"pair": "Cu–Cu", "distance_Å": 6.04, "neighbours": 2, "spins": "parallel", "J_meV": -0.04}, {"pair": "Cu–Cu", "distance_Å": 6.73, "neighbours": 4, "spins": "opposed", "J_meV": -0.21}, {"pair": "Cu–Cu", "distance_Å": 6.73, "neighbours": 4, "spins": "opposed", "J_meV": 0.0}]}, "ground_state": {"method": "r²SCAN+U", "program": "dft", "energy_above_hull_meV_per_atom": 0, "magnetic_order": "antiferromagnetic"}, "notes_on_the_results": {"notes": ["They are fitted to E = −Σ J e·e over pairs of unit vectors, so a positive J favours parallel spins. There are 5 couplings, out to 6.7 Å, which take in those of longer bonds. The fit misses the energies by 0.01 meV per spin, where those energies span 3.8 meV per spin.", "All of one atom's couplings add up to: Cu +3.97 meV. In such a sum each counts as positive where it favours this order. In the model, parallel spins lie 3.8 meV per spin above this order, with the structure held.", "In the model this order is stable against every small turn, so no spiral, canting or other order lies lower."]}, "run_times": {"this_property": ["r²SCAN+U single point, 11 runs (spin-polarised): from 19 s (36 atoms, 24 k-points) to 45 s (72 atoms, 12 k-points) on 16 vCPUs (AMD EPYC), summing to 5.8 min.", "r²SCAN+U single point (36 atoms, 24 k-points, spin-polarised): 42 s on 4 vCPUs (AMD EPYC).", "UppASD, classical Heisenberg Monte Carlo temperature scan with the model's ground state and spin waves (4 spins and 32 couplings per cell, supercells of some thousands of spins): 24 s on 16 vCPUs (AMD EPYC).", "Together these used 1.7 vCPU-hours."]}}